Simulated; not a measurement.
{"formula": "Sr2Ca2Bi2Se", "space_group": "I4/mmm", "property": "Seebeck coefficient against doping and temperature", "of": {"carriers": "holes"}, "method": {"name": "Boltzmann equation at a constant relaxation time, on r²SCAN's bands with spin–orbit coupling and without rVV10", "program": "The DFT code and BoltzTraP2 26.3.1", "known_error": "In our tests on 18 doped crystals with gaps under 1 eV in r²SCAN, it missed 76 measured coefficients by 24 μV/K in the median, and nine in ten by under 100. Our checks add no k-points between the lines that a note describes, so a value can occasionally be off by several times what they show, above all where many bands cross near an edge, as in a supercell."}, "notes": ["Each mass is that of one parabolic band with as many holes and the same conductivity or Seebeck coefficient. Those are of the holes alone, and count the undoped crystal's own among them.", "The values without an axis are for grains of all orientations side by side.", "While one sign of carrier conducts, the coefficient depends on how the relaxation time changes with energy, and not on its length. The second set of values has scattering in proportion to the density of states, which in doped crystals missed measurements by more, nearly always falling short, and sometimes had the wrong sign.", "Doping only moves the Fermi level in the static crystal's bands, which is crude at 10²¹ per cm³. Phonon drag and polarons are left out, and whether the crystal can be so doped or so heated isn't calculated.", "The remaining notes are on the crystal's structure and ground state.", "The ground state's two gaps alone don't show whether spin–orbit coupling has inverted the bands.", "Without spin–orbit coupling, the gap in r²SCAN+rVV10 of a compound of Pb, Bi or Po can be far wider than the real one, as it is in PbTe and Bi₂Te₃.", "With spin–orbit coupling a gap in r²SCAN+rVV10 is usually too narrow, unless the bands are inverted, so it needn't be nearer the real one than the gap without."], "caution": "Some of these results are doubtful; see the notes after them.", "values": {"net_doping_per_cm3": [1e+18, 1e+19, 1e+20, 1e+21], "seebeck_coefficient_microvolt_per_K": {"300 K": [327, 158, 70, null], "600 K": [452, 269, 129, null], "900 K": [208, 334, 176, 50]}, "seebeck_coefficient_with_scattering_by_density_of_states_microvolt_per_K": {"300 K": [245, 84, 20, null], "600 K": [353, 172, 49, null], "900 K": [null, 230, 84, -12]}, "seebeck_coefficient_by_axis_microvolt_per_K": {"a": {"300 K": [345, 183, 86, null], "600 K": [486, 306, 152, null], "900 K": [113, 362, 199, 58]}, "c": {"300 K": [318, 144, 49, null], "600 K": [426, 238, 98, null], "900 K": [354, 303, 142, 30]}}, "conductivity_over_relaxation_time_1e18_per_ohm_m_s": {"300 K": [0.1, 0.9, 6.0, null], "600 K": [0.076, 0.72, 5.7, null], "900 K": [0.13, 0.61, 5.2, 30]}, "conductivity_over_relaxation_time_by_axis_1e18_per_ohm_m_s": {"a": {"300 K": [0.054, 0.49, 5.0, null], "600 K": [0.05, 0.49, 4.9, null], "900 K": [0.11, 0.49, 4.7, 33]}, "c": {"300 K": [0.2, 1.7, 8.1, null], "600 K": [0.13, 1.2, 7.3, null], "900 K": [0.15, 0.86, 6.3, 25]}}, "undoped_seebeck_coefficient_microvolt_per_K": {"300 K": null, "600 K": null, "900 K": -27}, "undoped_seebeck_coefficient_with_scattering_by_density_of_states_microvolt_per_K": {"300 K": null, "600 K": null, "900 K": null}, "undoped_seebeck_coefficient_by_axis_microvolt_per_K": {"a": {"300 K": -597, "600 K": -270, "900 K": -150}, "c": {"300 K": null, "600 K": null, "900 K": 239}}, "undoped_conductivity_over_relaxation_time_1e18_per_ohm_m_s": {"300 K": 9.9e-06, "600 K": 0.0086, "900 K": 0.11}, "undoped_conductivity_over_relaxation_time_by_axis_1e18_per_ohm_m_s": {"a": {"300 K": 8.7e-06, "600 K": 0.0082, "900 K": 0.11}, "c": {"300 K": null, "600 K": 0.0094, "900 K": 0.11}}, "undoped_carriers_of_each_sign_per_cm3": {"300 K": 40000000000000.0, "600 K": 5.1e+16, "900 K": 8.7e+17}, "fermi_level_below_the_valence_band_top_eV": {"300 K": [-0.03, 0.05, 0.19, null], "600 K": [-0.13, -0.01, 0.16, null], "900 K": [-0.24, -0.09, 0.13, 0.48]}, "conductivity_mass_in_electron_masses": {"300 K": [0.27, 0.31, 0.47, null], "600 K": [0.37, 0.39, 0.49, null], "900 K": [0.46, 0.47, 0.54, 0.93]}, "seebeck_mass_in_electron_masses": {"300 K": [0.27, 0.31, 0.51, null], "600 K": [0.38, 0.4, 0.53, null], "900 K": [0.47, 0.48, 0.56, 0.57]}, "highest_power_factor_over_relaxation_time_1e10_W_per_m_K2_s": {"300 K": 3.1, "600 K": 10, "900 K": 17}, "doping_at_that_power_factor_per_cm3": {"300 K": 2e+20, "600 K": 2e+20, "900 K": 2e+20}, "seebeck_coefficient_at_that_power_factor_microvolt_per_K": {"300 K": 52, "600 K": 102, "900 K": 135}, "with_a_coefficient_of_at_least_100_microvolt_per_K": {"highest_power_factor_over_relaxation_time_1e10_W_per_m_K2_s": {"300 K": 2.4}, "doping_at_that_power_factor_per_cm3": {"300 K": 3e+19}, "seebeck_coefficient_at_that_power_factor_microvolt_per_K": {"300 K": 101}}, "gap_of_these_bands_eV": 0.58}, "structure": {"cell": {"a": 5.328, "c": 17.425}, "sites": [["Sr", "4e", 0, 0, 0.1771], ["Ca", "4c", 0, 0.5, 0], ["Bi", "4e", 0, 0, 0.3696], ["Se", "2a", 0, 0, 0]], "relaxed_in": "r²SCAN+rVV10", "starting_structure": "a calculated one from the Alexandria database"}, "ground_state": {"method": "r²SCAN+rVV10", "program": "dft", "energy_above_hull_meV_per_atom": 77, "magnetic_order": "none"}, "notes_on_the_results": {"notes": ["The undoped crystal's own electrons and holes change the coefficient by 10 μV/K or more up to 10¹⁸ per cm³ at 900 K, and the second set's often at heavier doping and lower temperature too. Those values hang on the gap, and on giving electrons and holes the same relaxation time. r²SCAN usually makes a gap too narrow. HSE06 gives these bands a gap of 0.48 eV.", "The bands have a gap of 0.58 eV, against a gap of 0.99 eV without spin–orbit coupling.", "Within 0.3 eV of their top, the valence bands have maxima at Γ (one valley) and at Γ (one valley, 0.14 eV lower).", "The sums count the calculated bands' states within 1.2 eV of the band edges, with BoltzTraP2's limit on the Fermi function's argument (fd._FD_XMAX) set to 60. For the second set, our script finds the mean squared velocity at each energy in bins of 0.005 meV, on up to eight randomly shifted k-meshes.", "BoltzTraP2 interpolated the bands from 189 k-points that symmetry leaves distinct, and misses further points near the edges by about 1 meV. The crystal's lattice planes lie up to 8.7 Å apart, so each k-point near a band edge was put on a line of 12 across the zone, at right angles to those planes. As a check, the sums were repeated with lines of half as many, and with a Fourier series that is smoother from one line to the next, each time with other random shifts. That changes the given tables of Seebeck coefficients and conductivities by 5% or less, with a coefficient's size taken as at least 86 μV/K and at most 500. Any that it changes by over 5%, or doesn't give, is null, as is an axis's coefficient wherever its conductivity is. So is any mass or power factor that rests on one, or itself changes by over 10%, or whose best doping isn't settled.", "The undoped values hang on the gap, and the coefficient above all on the assumption that electrons and holes have the same relaxation time. At 300 and 600 K they hold only for a perfect crystal, since a real one's defects can outnumber so few carriers.", "A Seebeck coefficient is also null where the Fermi level would lie over 0.5 eV beyond the gap, which wasn't calculated.", "The highest power factor is sought among the dopings of 10¹⁷ to 10²¹ per cm³ that give the coefficient the carriers' own sign, and leave the Fermi level within 0.5 eV of the gap. At 300 K its coefficient is under 100 μV/K in size, so the carriers' own conduction of heat would leave a poor thermoelectric."]}, "run_times": {"this_property": ["r²SCAN single point, 2 runs (7 atoms): 10 s (147 k-points) and 11 s (36 k-points) on 4 vCPUs (Intel Xeon).", "r²SCAN single point with band energies, 2 runs (7 atoms, 100 k-points): 18 s (bands at 6 k-points) and 19 s (bands at 60 k-points) on 4 vCPUs (Intel Xeon).", "r²SCAN+SOC single point with band energies, 3 runs (7 atoms, 72 k-points): from 13 s (bands at 20 k-points) to 17 s (bands at 26 k-points) on 16 vCPUs (Intel Xeon), summing to 44 s.", "r²SCAN+SOC single point with band energies (7 atoms, 72 k-points, bands at 7 k-points): 21 s on 4 vCPUs (Intel Xeon).", "r²SCAN+SOC single point with band energies (7 atoms, 72 k-points, bands at 125 k-points): 2.4 min on 4 vCPUs (Intel Xeon).", "BoltzTraP2, band interpolation and Boltzmann transport, 3 runs (7 atoms, 9 bands): from 13 s to 20 s (both of those: 189 irreducible k-points) on 4 vCPUs (AMD EPYC), summing to 48 s.", "BoltzTraP2, band interpolation and search for valleys (7 atoms, 9 bands, 70 irreducible k-points): 4 s on 4 vCPUs (AMD EPYC).", "Together these used 30 vCPU-minutes."]}}